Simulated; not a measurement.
{"formula": "Li3Ca2PaS6", "space_group": "C2/m", "property": "elastic stiffness", "method": {"name": "r²SCAN, from the stresses under strains of about 1% with the atoms relaxed, at 0 K", "program": "dft", "known_error": "In our tests of r²SCAN on semiconductors and insulators without moments, the bulk modulus was typically 6% from the measured one (167 crystals), and the shear modulus 4%, mostly too high (57), but no tested crystal had Pa."}, "notes": ["The constants are the independent ones, in Voigt's notation, with x along a and y in the plane of a and b.", "The first three moduli are a polycrystal's, as Hill's means of Reuss's and Voigt's bounds, and they give the sound speeds and the Debye temperature. The hydrostatic bulk modulus is a single crystal's, in the limit of zero pressure. The minimum conductivity is Cahill's estimate of what vibrations alone would carry in the same solid fully disordered, at high temperature, and isn't the crystal's.", "An elastically stable crystal can still have unstable vibrations.", "The values leave out spin–orbit coupling.", "The remaining notes are on the crystal's structure and ground state.", "Few compounds of Pa have been made, so a missing competing phase is likelier than usual.", "The gap in r²SCAN is typically 20 to 30% too narrow, by our tests."], "structure": {"cell": {"a": 6.841, "b": 11.918, "c": 6.55, "beta": 110.07}, "sites": [["Li", "2a", 0, 0, 0], ["Li", "4g", 0, 0.346, 0], ["Ca", "4h", 0, 0.168, 0.5], ["Pa", "2d", 0, 0.5, 0.5], ["S", "4i", 0.2634, 0, 0.7461], ["S", "8j", 0.2394, 0.3429, 0.7519]], "relaxed_in": "r²SCAN", "starting_structure": "a calculated one from the Alexandria database"}, "values": {"bulk_modulus_GPa": 40.3, "shear_modulus_GPa": 22.6, "young_modulus_GPa": 57.1, "poisson_ratio": 0.26, "elastically_stable": true, "elastic_constants_GPa": {"C11": 94.3, "C12": 27.9, "C13": 20.2, "C22": 82.6, "C23": 16.1, "C33": 66.4, "C44": 15.6, "C55": 18.7, "C66": 29.2, "C15": 3.3, "C25": -8.3, "C35": -3.2, "C46": -8.1}, "density_g_per_cm3": 3.47, "hydrostatic_bulk_modulus_GPa": 39.2, "bulk_modulus_bounds_GPa": [39.2, 41.3], "shear_modulus_bounds_GPa": [20.5, 24.6], "universal_anisotropy_index": 1.1, "bulk_over_shear_modulus": 1.78, "young_moduli_along_x_y_z_GPa": [79.1, 68.6, 60.3], "linear_compressibilities_along_x_y_z_per_TPa": [5.44, 8.49, 11.6], "longitudinal_sound_speed_km_per_s": 4.5, "transverse_sound_speed_km_per_s": 2.55, "mean_sound_speed_km_per_s": 2.84, "debye_temperature_K": 306, "minimum_lattice_thermal_conductivity_W_per_m_K": 0.7}, "ground_state": {"method": "r²SCAN", "program": "dft", "energy_above_hull_meV_per_atom": 0, "magnetic_order": "none"}, "run_times": {"this_property": ["r²SCAN relaxation in a fixed cell for the elastic constants, 9 runs (12 atoms, 80 k-points): from 8 s (2 steps) to 23 s (5 steps) on 16 vCPUs (Intel Xeon), summing to 2.4 min."]}}